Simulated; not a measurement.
{"formula": "LaPdScTe3", "space_group": "P2_1/m", "property": "orbital make-up of the electronic states", "method": {"name": "r²SCAN+rVV10, with Löwdin's projections of the states", "program": "our DFT code", "known_error": "In our tests on 61 crystals, our DFT code and VASP agreed within 0.05 eV on a centre and 1 point on a share nine times in ten, but another choice of orbitals often changes a share by 10 to 60% of itself, and typically moves a centre by 0.1 eV, or by 0.3 for an early metal's d and 0.7 for a metal's p."}, "notes": ["Our DFT code projects the states on free atoms' orbitals, made orthogonal by Löwdin's method, and our own script averages over energy, so counts and shares are approximate.", "A shell's centre is the mean energy of the middle 80% of its filled states, over all its element's atoms, and its marks are the means around their 10% and 90% points. Its count includes its share of the bonds, so a formally empty shell has one too.", "Energies are from the Fermi level, and states are counted down to −12 eV, or −17 for La 5d, Sc 3d, Te 5s and Te 5p. A shell may have gaps between its marks, so its centre is a mean and needn't be a level. Weight in a distant band can pull a mark far out, and the centre too.", "Densities of states are of both spins, and are converged to about 5%, except beside narrow peaks and in dips. Those at the Fermi level are averaged over about 0.1 eV, so beside a steep edge they take in its tail.", "The rest of the states lies in shells that aren't named, such as most elements' outer s, or in no orbital, as between the atoms. Most metals' empty p shells aren't projected on, so their neighbours' counts and shares take in part of that weight.", "The d shells of La and Sc are wide enough to take in part of the neighbours' states, so their weight in the filled states and at the Fermi level can be too high.", "The f shell of La is empty in the free atom, so its count is mixed in from other states, and its weight in the filled states and at the Fermi level depends much on the projection.", "These states are calculated without spin–orbit coupling, which would split Te 5p."], "caution": "The crystal's structure or ground state is in some doubt; see the notes after the results.", "values": {"filled_shells": {"La 5d": {"electrons_per_atom": 2.0, "centre_eV": null, "lower_mark_eV": null, "upper_mark_eV": -1.0}, "La 4f": {"electrons_per_atom": 0.2, "centre_eV": -2.04, "lower_mark_eV": -4.8, "upper_mark_eV": -0.6}, "Pd 4d": {"electrons_per_atom": 9.4, "centre_eV": -2.63, "lower_mark_eV": -4.4, "upper_mark_eV": -1.1}, "Sc 3d": {"electrons_per_atom": 1.8, "centre_eV": -2.76, "lower_mark_eV": null, "upper_mark_eV": -1.1}, "Te 5s": {"electrons_per_atom": 1.7, "centre_eV": -11.61, "lower_mark_eV": -12.1, "upper_mark_eV": -9.8}, "Te 5p": {"electrons_per_atom": 4.5, "centre_eV": -3.27, "lower_mark_eV": -4.9, "upper_mark_eV": -1.3}}, "states_at_the_fermi_level_per_eV_per_atom": 0.055, "mean_states_per_eV_per_atom_in_ranges_from_the_fermi_level": {"−1.5 to 0 eV": 0.51, "−0.3 to 0 eV": 0.073, "0 to 0.3 eV": 0.058, "0 to 1.5 eV": 0.56}, "shares_at_the_fermi_level_percent": {"Te 5p": 28, "Sc 3d": 24, "La 5d": 20, "Pd 4d": 19, "La 4f": 4, "Te 5s": 1, "the rest": 5}, "states_at_the_fermi_level_per_eV_per_atom_of_its_element": {"La 5d": 0.066, "La 4f": 0.013, "Pd 4d": 0.062, "Sc 3d": 0.08, "Te 5s": 0.001, "Te 5p": 0.03}}, "structure": {"cell": {"a": 7.901, "b": 4.207, "c": 10.08, "beta": 104}, "sites": [["La", "2e", 0.2206, 0.25, 0.296], ["Pd", "2e", 0.0833, 0.25, 0.5949], ["Sc", "2e", 0.6898, 0.25, 0.1758], ["Te", "2e", 0.0725, 0.25, 0.859], ["Te", "2e", 0.5788, 0.25, 0.8649], ["Te", "2e", 0.7141, 0.25, 0.4592]], "relaxed_in": "r²SCAN+rVV10", "starting_structure": "a calculated one from the Alexandria database"}, "ground_state": {"method": "r²SCAN+rVV10", "program": "our DFT code", "energy_above_hull_meV_per_atom": 7, "magnetic_order": "none"}, "notes_on_the_results": {"notes": ["Part of La 5d lies far down, among the s bands, which pull its lower mark down to −9.2 eV, and can pull its centre too, which comes out at −3.31 eV, so neither is given as a value.", "Part of Sc 3d lies far down, among the s bands, which pull its lower mark down to −7.2 eV, so that isn't given as a value.", "Within 1.5 eV of the Fermi level the density of states, per eV and atom and averaged over about 0.1 eV, is highest (1.79) at the upper end of that range. Within 1.5 eV of the Fermi level it is lowest (0.044) at +0.05 eV.", "The remaining notes are on the crystal's structure and ground state.", "The ground state's bands, in r²SCAN+rVV10, touch or overlap only slightly, and that functional can close a real gap."]}, "run_times": {"this_property": ["Our DFT code, r²SCAN+rVV10 single point with density of states (12 atoms, 180 k-points, 1,008-point k-mesh for the density of states): 49 s on 16 vCPUs (AMD EPYC)."]}}